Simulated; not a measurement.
{"material": "amorphous SiO₂/largely crystalline HfO₂ with an oxide layer of 75% Gd and 25% V", "family": "dipole layers between amorphous silica and largely crystalline hafnia", "design": {"dopant": "V", "codopant": "Gd", "share": 75}, "added_cations_1e14_per_cm2": {"Gd": 5.44, "V": 1.81}, "method": "Learned potentials made this structure. NEP89 quenched the two films, and PET-MAD relaxed them, and then, with every mass set to 25 u, melted the middle of the stack at 5000 K, held it at 3200 K for 4.5 ps, cooled it to 1400 K in 9 ps and then to 100 K, and relaxed it. r²SCAN in VASP at 420 eV (PAW, Γ point, dipole correction) then relaxed it for up to 12 steps, towards 0.12 eV/Å. Atoms tagged 0 stayed where the potentials put them, and those tagged 2 moved as one body. A threshold shift is the vacuum step of a blank, which is the same stack with a layer of HfO₂, less this stack's. The learned potential is poor for open 4f shells, so it melted Y in place of Gd, and only the DFT relaxation tells the two apart. There Gd is trivalent, with its 4f electrons held in the core, so their levels are left out of the gap. Our DFT code has no PAW file of Eu, Gd or Yb with 4f in the core, so VASP calculated these cells. The undoped ones are our DFT code's.", "check_against_measurements": "This method missed its check: for six elements, differences between mean shifts were 0.32 V off, where 0.25 was allowed and predicting no change gives 0.44. That supports a large change's direction, and not its size. The other quantities are unchecked. Measured with Gd alone, in other stacks: about −0.35 V from a cap of unknown dose, though +0.11 V without the gate's silicon overlayer (Caraveo-Frescas et al., Applied Physics Letters, 2012). No measured shift was compared for V.", "limits": "There is no silicon channel, gate metal or fixed charge, and the layer was put at the interface by hand. The potentials have no explicit long-range electrostatics. PET-MAD's energies favour large dipoles more than r²SCAN's do, so it probably exaggerates differences between layers. The slab's free faces can set its gap. The melt's height is fixed by an assumed volume for each oxide, which the added thickness mostly repeats.", "note": "This is one small glass. Its step scatters from glass to glass by 0.6 to 1.2 V, depending on the layer, so only the mean of many is a prediction. A state's shares are of its weight inside VASP's PAW spheres, and another division would give other shares.", "zero_of_the_shifts": "The blank only adds HfO₂ to HfO₂, which should shift nothing, yet its vacuum step lies 0.26 ± 0.05 V from that of the stack with no layer, for an unknown cause. So the zero of these shifts is unsure by about that much, and those from the blank were mostly more negative than the measured ones.", "threshold_shift_of_all_cells_V": {"mean": -0.349, "standard_error": 0.066, "cells": 128, "mean_from_the_stack_with_no_layer": -0.084}, "r2SCAN": {"vacuum_step_hafnia_less_silica_eV": -0.973, "slab_gap_eV": 1.88, "highest_filled_state_shares": {"O": 0.91, "Si": 0.0, "Hf": 0.04, "V": 0.0, "Gd": 0.05}, "lowest_empty_state_shares": {"O": 0.17, "Si": 0.01, "Hf": 0.01, "V": 0.79, "Gd": 0.01}, "threshold_shift_V": -0.922, "largest_force_left_eV_per_angstrom": 0.129, "dopants": {"Gd": {"effective_coordination_number": 4.99, "oxygen_bond_angstrom": 2.261, "share_of_its_oxygens_on_Si": 0.35, "share_of_its_oxygens_on_Hf": 0.58}, "V": {"effective_coordination_number": 3.94, "oxygen_bond_angstrom": 1.753, "share_of_its_oxygens_on_Si": 0.22, "share_of_its_oxygens_on_Hf": 0.44}}, "Si_O_Si_bridges": 42, "oxygens_on_one_Si": 12, "O_O_bonds": 0}, "structure_from_the_learned_potentials": {"cell_angstrom": [10.5, 10.5, 29.0], "elements": "O O O O Si Si O Si Si Si Si O O Si O O O O Si O O O Si O O O Si Si O Si Si Si Si O O O O Si O O O Si O Si O O O O Si O O O O O O Si Si O Si O O O O O Si O O O O Si O O Hf O O O O O O O O O O O O O O Hf O Hf O Hf O O Hf O O O O O Hf Hf O Hf O O O O O Hf O Hf Hf Hf O Hf O Hf O Hf O O O O O O Hf Hf Hf O Hf O O O Hf Hf Hf O O O O Hf Hf O V V O O O O Gd Gd Gd Gd O O O O O O Gd O O O Gd O", "tags": "1110011010111111010010010010010001010111011110111000001101001110101001011121111211222112221122121211212122222221122212121212111222121121211211121111111111111111111111", "positions_angstrom": [[1.355, 3.392, 10.57], [8.698, 8.036, 13.41], [1.92, 0.921, 9.828], [1.158, 9.436, 7.116], [10.282, 9.322, 7.922], [5.896, 5.545, 12.407], [1.992, 8.713, 9.762], [3.871, 9.848, 6.43], [1.046, 1.801, 10.932], [7.702, 5.45, 6.382], [2.841, 10.102, 9.492], [3.688, 6.819, 10.044], [1.313, 6.179, 10.67], [8.328, 9.276, 14.45], [3.392, 10.125, 13.49], [8.576, 5.576, 11.992], [6.388, 6.367, 6.182], [2.908, 8.081, 12.101], [8.786, 3.986, 8.775], [4.925, 8.612, 6.26], [10.214, 4.681, 9.075], [4.45, 1.598, 8.752], [5.206, 7.167, 6.943], [6.224, 1.134, 11.641], [5.641, 7.363, 8.508], [8.546, 9.056, 5.342], [3.948, 5.135, 14.48], [4.771, 2.083, 7.238], [7.656, 3.997, 5.647], [1.171, 4.803, 9.744], [1.164, 9.407, 5.504], [3.706, 4.853, 7.838], [9.131, 0.048, 5.745], [4.881, 4.836, 9.05], [3.899, 6.18, 6.903], [8.121, 3.591, 10.194], [9.299, 10.493, 7.375], [8.138, 3.982, 11.789], [8.053, 9.871, 11.119], [10.018, 1.26, 10.7], [9.624, 7.906, 7.462], [9.641, 10.144, 10.847], [4.055, 2.012, 14.933], [6.816, 10.242, 12.115], [3.887, 10.176, 10.76], [0.422, 7.996, 5.096], [9.247, 5.722, 14.496], [6.033, 6.346, 11.003], [5.149, 6.365, 9.669], [3.931, 3.467, 7.007], [6.352, 2.299, 7.106], [4.395, 0.877, 6.195], [0.125, 0.099, 5.039], [2.744, 9.601, 5.246], [0.059, 9.525, 11.99], [2.367, 7.44, 10.676], [9.46, 7.758, 5.826], [7.289, 5.94, 16.525], [7.792, 2.586, 6.453], [8.871, 6.288, 5.606], [6.478, 4.047, 12.063], [8.862, 3.014, 12.796], [5.601, 9.098, 12.264], [8.246, 1.367, 5.463], [3.988, 9.365, 12.193], [8.867, 2.793, 7.664], [1.33, 1.591, 12.554], [2.251, 5.004, 8.537], [7.91, 5.144, 7.987], [8.41, 6.45, 13.376], [3.472, 9.816, 8.018], [10.076, 9.406, 9.487], [9.605, 0.766, 19.689], [4.394, 5.316, 12.898], [1.536, 9.475, 23.958], [5.012, 4.363, 15.426], [4.86, 9.667, 19.03], [3.472, 2.484, 20.26], [8.375, 5.964, 20.301], [6.779, 5.977, 23.961], [7.926, 7.814, 18.583], [8.562, 4.452, 18.256], [1.851, 7.725, 22.142], [9.594, 9.48, 23.909], [9.59, 5.984, 23.916], [9.63, 1.617, 17.73], [8.746, 2.568, 20.216], [5.631, 0.727, 23.53], [4.381, 4.234, 21.948], [8.223, 5.98, 22.439], [2.859, 9.255, 20.36], [4.401, 4.308, 19.824], [4.381, 0.727, 21.944], [7.107, 4.229, 22.146], [7.028, 6.031, 18.546], [7.106, 0.728, 22.145], [3.058, 5.867, 20.194], [4.337, 5.987, 23.907], [0.392, 6.152, 19.84], [6.104, 1.492, 16.945], [5.635, 4.229, 23.533], [3.15, 0.576, 19.477], [7.105, 7.729, 22.148], [9.758, 4.386, 19.906], [1.854, 0.727, 22.141], [9.633, 0.728, 21.955], [9.593, 2.478, 23.91], [6.78, 9.479, 23.961], [1.852, 4.231, 22.136], [2.969, 9.476, 22.425], [4.338, 9.48, 23.898], [4.759, 2.984, 16.847], [4.22, 7.799, 19.606], [0.388, 0.727, 23.536], [9.632, 4.231, 21.956], [5.631, 7.728, 23.534], [5.469, 7.288, 17.8], [0.389, 4.228, 23.537], [0.11, 8.685, 18.271], [0.386, 7.726, 23.54], [1.618, 8.721, 15.647], [1.535, 5.973, 23.96], [5.544, 6.055, 19.945], [1.536, 2.48, 23.953], [3.421, 4.353, 17.976], [5.953, 3.712, 18.48], [7.699, 2.425, 17.88], [2.972, 5.978, 22.428], [8.221, 9.479, 22.438], [4.338, 2.479, 23.898], [1.758, 5.555, 18.429], [6.78, 2.478, 23.957], [3.635, 2.559, 12.4], [2.373, 9.99, 17.69], [8.223, 2.478, 22.436], [9.525, 7.721, 19.778], [2.97, 2.48, 22.423], [3.412, 1.633, 17.577], [8.928, 9.504, 20.4], [9.634, 7.725, 21.955], [2.703, 7.437, 18.113], [9.313, 4.926, 16.275], [5.806, 7.241, 15.799], [4.38, 7.727, 21.946], [1.55, 8.57, 17.339], [2.771, 2.42, 13.83], [6.724, 6.326, 13.609], [7.696, 0.618, 18.822], [9.603, 10.234, 14.802], [0.382, 5.987, 17.07], [1.088, 9.942, 13.72], [9.36, 2.068, 14.642], [4.991, 2.408, 10.67], [6.609, 9.641, 17.711], [0.831, 3.777, 18.844], [3.997, 6.629, 15.081], [1.633, 1.269, 15.036], [0.102, 3.45, 15.811], [5.125, 9.12, 16.004], [2.625, 4.122, 14.348], [3.579, 10.485, 15.767], [7.559, 8.611, 15.701], [1.137, 0.96, 19.383], [8.055, 3.14, 16.008], [1.149, 2.175, 17.294], [7.392, 10.358, 13.642]]}, "structure_after_r2SCAN": {"cell_angstrom": [10.5, 10.5, 29.0], "elements": "O O O O Si Si O Si Si Si Si O O Si O O O O Si O O O Si O O O Si Si O Si Si Si Si O O O O Si O O O Si O Si O O O O Si O O O O O O Si Si O Si O O O O O Si O O O O Si O O Hf O O O O O O O O O O O O O O Hf O Hf O Hf O O Hf O O O O O Hf Hf O Hf O O O O O Hf O Hf Hf Hf O Hf O Hf O Hf O O O O O O Hf Hf Hf O Hf O O O Hf Hf Hf O O O O Hf Hf O V V O O O O Gd Gd Gd Gd O O O O O O Gd O O O Gd O", "tags": "1110011010111111010010010010010001010111011110111000001101001110101001011121111211222112221122121211212122222221122212121212111222121121211211121111111111111111111111", "positions_angstrom": [[1.406, 3.337, 10.536], [9.025, 7.872, 13.23], [2.006, 0.822, 9.924], [1.158, 9.436, 7.116], [10.282, 9.322, 7.922], [6.116, 5.455, 12.341], [2.097, 8.595, 9.749], [3.871, 9.848, 6.43], [1.11, 1.761, 10.946], [7.702, 5.45, 6.382], [2.899, 10.02, 9.508], [3.833, 6.739, 10.244], [1.389, 6.11, 10.716], [8.635, 9.063, 14.326], [3.674, 10.107, 13.404], [8.779, 5.421, 11.868], [6.388, 6.367, 6.182], [2.933, 8.093, 12.142], [8.786, 3.986, 8.775], [4.925, 8.612, 6.26], [10.213, 4.66, 9.127], [4.45, 1.598, 8.752], [5.206, 7.167, 6.943], [6.302, 0.968, 11.711], [5.641, 7.363, 8.508], [8.546, 9.056, 5.342], [4.204, 5.007, 14.39], [4.771, 2.083, 7.238], [7.656, 3.997, 5.647], [1.194, 4.763, 9.761], [1.164, 9.407, 5.504], [3.706, 4.853, 7.838], [9.131, 0.048, 5.745], [4.91, 4.832, 9.004], [3.899, 6.18, 6.903], [8.098, 3.481, 10.142], [9.299, 10.493, 7.375], [8.292, 3.841, 11.739], [8.155, 9.792, 11.03], [10.086, 1.237, 10.643], [9.624, 7.906, 7.462], [9.734, 10.124, 10.816], [4.312, 1.92, 14.845], [6.955, 10.073, 12.09], [4.045, 10.029, 10.681], [0.422, 7.996, 5.096], [9.555, 5.56, 14.341], [6.254, 6.193, 10.903], [5.241, 6.319, 9.669], [3.931, 3.467, 7.007], [6.352, 2.299, 7.106], [4.395, 0.877, 6.195], [0.125, 0.099, 5.039], [2.744, 9.601, 5.246], [0.176, 9.548, 11.949], [2.447, 7.361, 10.719], [9.46, 7.758, 5.826], [7.64, 5.697, 16.383], [7.792, 2.586, 6.453], [8.871, 6.288, 5.606], [6.663, 3.928, 12.11], [9.087, 2.859, 12.658], [5.757, 8.901, 12.177], [8.246, 1.367, 5.463], [4.168, 9.27, 12.123], [8.867, 2.793, 7.664], [1.366, 1.591, 12.578], [2.251, 5.004, 8.537], [7.91, 5.144, 7.987], [8.69, 6.298, 13.251], [3.472, 9.816, 8.018], [10.194, 9.376, 9.48], [9.986, 0.544, 19.487], [4.599, 5.26, 12.803], [1.951, 9.248, 23.743], [5.345, 4.239, 15.254], [5.247, 9.424, 18.821], [3.846, 2.27, 20.072], [8.763, 5.73, 20.11], [7.193, 5.75, 23.746], [8.309, 7.546, 18.404], [8.955, 4.237, 18.07], [2.265, 7.498, 21.926], [10.008, 9.253, 23.694], [10.005, 5.757, 23.701], [10.028, 1.431, 17.564], [9.165, 2.351, 20.03], [6.046, 0.5, 23.315], [4.796, 4.008, 21.733], [8.638, 5.754, 22.224], [3.268, 9.028, 20.16], [4.774, 4.086, 19.629], [4.795, 0.5, 21.728], [7.521, 4.002, 21.93], [7.391, 5.765, 18.393], [7.52, 0.502, 21.93], [3.44, 5.637, 19.994], [4.751, 5.76, 23.691], [0.76, 5.948, 19.645], [6.489, 1.349, 16.704], [6.049, 4.002, 23.318], [3.537, 0.356, 19.306], [7.519, 7.502, 21.933], [10.14, 4.172, 19.716], [2.268, 0.5, 21.926], [10.048, 0.502, 21.74], [10.007, 2.252, 23.695], [7.194, 9.252, 23.746], [2.266, 4.004, 21.92], [3.383, 9.25, 22.21], [4.752, 9.253, 23.683], [5.138, 2.817, 16.666], [4.61, 7.572, 19.426], [0.803, 0.5, 23.321], [10.047, 4.004, 21.741], [6.045, 7.501, 23.319], [5.833, 7.039, 17.667], [0.804, 4.001, 23.322], [0.447, 8.536, 18.128], [0.801, 7.499, 23.324], [1.924, 8.442, 15.497], [1.95, 5.747, 23.744], [5.918, 5.806, 19.783], [1.95, 2.254, 23.737], [3.783, 4.132, 17.782], [6.34, 3.528, 18.296], [8.092, 2.235, 17.652], [3.386, 5.752, 22.213], [8.636, 9.252, 22.222], [4.753, 2.253, 23.682], [2.132, 5.362, 18.261], [7.194, 2.252, 23.742], [3.751, 2.4, 12.295], [2.74, 9.78, 17.51], [8.638, 2.252, 22.221], [9.895, 7.501, 19.591], [3.385, 2.253, 22.208], [3.867, 1.411, 17.459], [9.272, 9.285, 20.185], [10.048, 7.499, 21.74], [3.067, 7.236, 17.965], [9.699, 4.747, 16.109], [6.146, 6.98, 15.68], [4.795, 7.5, 21.73], [1.888, 8.346, 17.19], [2.961, 2.274, 13.782], [6.992, 6.23, 13.517], [8.091, 0.448, 18.609], [9.888, 10.028, 14.706], [0.756, 5.839, 16.917], [1.386, 9.672, 13.634], [9.871, 1.893, 14.429], [5.2, 2.34, 10.649], [7.066, 9.368, 17.559], [1.226, 3.599, 18.691], [4.263, 6.481, 15.028], [1.917, 1.064, 14.939], [0.528, 3.331, 15.654], [5.541, 8.874, 15.839], [2.885, 3.998, 14.28], [4.034, 10.305, 15.664], [7.933, 8.296, 15.555], [1.529, 0.738, 19.216], [8.503, 2.958, 15.82], [1.572, 2.002, 17.159], [7.611, 10.103, 13.579]]}, "run_times": ["melt and quench of 2 cells with the learned potential PET-MAD, 64 runs (166 atoms): 2,123 to 7,068 s each on 4 vCPUs (AMD EPYC, Intel Xeon).", "r²SCAN relaxation in VASP, 128 runs (166 atoms): 1,186 to 7,533 s each on 16 vCPUs (AMD EPYC, Intel Xeon).", "HSE06 single point in VASP, 4 runs (166 atoms): 1,596 to 2,105 s each on 16 vCPUs (AMD EPYC)."]}